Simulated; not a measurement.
{"fragment": "H2", "formula": "H2", "covered_by": "I*, 7 in the cell, or 6.0 a nm²", "face": "Al₃Sc(111)", "about": "Part of a network of reactions for the thermal atomic layer deposition of Al3Sc on itself. The slab was cut from the crystal at rev-vdW-DF2's lattice (a = 4.094 Å), and is 7.3 Å thick, with its lowest 50% of atoms held and Al and Sc outermost. In rev-vdW-DF2 it had the lowest surface energy of 9 endings of 5 low-index faces that aren't polar, each in its smallest cell, at chemical potentials midway between those of the film's equilibria with its two neighbouring solids. In rev-vdW-DF2's tests of this slab with Cl, CO and an adatom, a finer k-mesh than the energies' moved an energy of adsorption by up to 0.03 eV (2.3%), a wider cell (where the site was the same) by 0.04 eV (2.8%), and more held layers by 0.11 eV (7.6%), where the percentages are of those energies' mean size.", "method": "Plane-wave PAW DFT in our DFT code. rev-vdW-DF2 made the structures and vibrations, from starts that learned potentials proposed, and r²SCAN+rVV10, optB88-vdW and RPBE are single points on those structures. optB88-vdW is close kin to rev-vdW-DF2, so their agreement shows little. RPBE has no dispersion, so it binds large fragments too weakly, to the slab and to each other. A star marks what is adsorbed. Energies are electronic, with no zero-point energy unless they say so. PET-MAD ran with D3 dispersion. The slab is Al48Sc16, with its lowest 32 atoms held, in a cell of 1.16 nm² by 25 Å, with a dipole correction. Its k-mesh is 2×2 shifted for structures and 3×3 shifted for energies, which are extrapolated from a Gaussian smearing of 0.2 eV. Each energy had a search for lower electronic states. rev-vdW-DF2's also tested for a magnet, and the other methods have spin only where it found one. In a bond or a structure the slab's atoms are marked (s) and the layer's (l), and z is from the slab's highest atom under the layer alone. Atoms count as bonded within 1.22 times the sum of their covalent radii plus 0.1 Å, and hollows of different stacking aren't told apart. Wavenumbers are with the slab held still, so by the reduced mass the stretch of a bond to one of its atoms is too low, by up to about half where that atom is much the lighter. The layer is held still too, so the stretch of a heavy atom's bond to one of its light atoms can be several times too low. The layer's copies are spectators, and whatever the equation names is added to them. Every structure has that same count, which stay whole on the slab but are arranged anew, and its energy is taken against the layer alone, as its own search arranged it, which needn't be the lowest way. What is added can squeeze the spectators into the rest of a small cell, which can cost more than on a wide face at this coverage. Only a metal atom that is added, bare or in a complex, may bond to spectators, and not if one of its ligands is their like. Any other bond to one counts as another species, and so as another step. Whether such a layer would form, or last at a process's temperature, isn't tested here.", "the_layer_alone_in_rev-vdW-DF2": {"copies_by_their_bonds": {"I to 2 Al and 1 Sc": 5, "I to 1 Al and 1 Sc": 1, "I to 1 Sc": 1}}, "known_errors": ["Against 9 binding energies of H, O and small molecules on Ru, Rh and Ir, derived from measurements, the mean absolute error was 0.33 eV (29% of the mean size) in rev-vdW-DF2, 0.49 (43%) in r²SCAN+rVV10, 0.33 (29%) in optB88-vdW and 0.29 (25%) in RPBE. In rev-vdW-DF2, all of them were too strong. RPBE's error is mostly that of NH₃ and two alkanes, which it binds too weakly or not at all. In rev-vdW-DF2, 7 differences between them of over 0.2 eV (0.61 on average) were 25% off, and 100% had the right sign. So rev-vdW-DF2 missed our pass mark (0.2 eV and 25%, with differences under 50% off and 85% right in sign). Trends between faces are barely tested. No measured case had a halogen, a precursor or a large ligand, or was on Mo or a compound.", "That check is of clean faces. Among spectators only two values were checked, water's binding among O on Ru and CO's barrier to burning among O on Rh (with 0.44 of a layer, against the measured 0.5), and the mean absolute error was 0.18 eV (20% of the mean size) in rev-vdW-DF2, 0.33 (37%) in r²SCAN+rVV10, 0.18 (21%) in optB88-vdW and 0.27 (30%) in RPBE. These are too few for a pass.", "A lower arrangement may exist. A fragment that is no step's reactant has seldom had such a start.", "Of 161 random states and tops on covered faces, a search twice as long from another seed found one lower by over 0.1 eV for 29 (18%), by 1.12 eV at most, and only a higher one for 25. It found one for 1 of the 2 that had none.", "In 14 random cases with no spin in the narrower cells, VASP's r²SCAN+rVV10 gave the saddles' heights over their two ends within 0.008 eV of this program's on average (1.0% of their mean size), and 0.04 eV at worst."], "search": "The learned potential PET-MAD relaxed 56 starts, and then 48 changes to the lowest. The starts brought the free molecule down onto the layer or into a hole in it, or took its poses from the clean face, so a lower form may lie behind a barrier. Some were set aside, as it left the surface (1 start). Another learned potential relaxed the lowest again. DFT relaxed 5 of the proposed structures.", "reaction": "H2(g) → H2*", "its_energy_eV": {"covered": {"rev-vdW-DF2": -0.05, "r²SCAN+rVV10": -0.04, "optB88-vdW": -0.06, "RPBE": 0.0, "range": "0.06 eV, of values near zero (0.02 eV without RPBE)", "signs": "too near zero to tell"}, "clean": {"rev-vdW-DF2": -0.28, "r²SCAN+rVV10": -0.3, "optB88-vdW": -0.27, "RPBE": -0.09}}, "rise_from_the_clean_face_eV": {"rev-vdW-DF2": 0.23, "r²SCAN+rVV10": 0.26, "optB88-vdW": 0.2, "RPBE": 0.09, "range": "0.17 eV, 87% of their mean size (0.06 eV without RPBE)", "signs": "agree"}, "entrance": {"about": "A rough estimate of what it costs to get through the layer. PET-MAD pressed the molecule through the layer onto the slab and lifted it off in several ways, and DFT relaxed only the highest point of the lowest one or two, with the height of its centre held and springs that keep its bonds from stretching far, which can raise it. A point whose layer then moved by over 0.8 Å is passed over, so the easiest way in may be lower. It lay 2.7 Å from the slab. That is no saddle, it includes any rearranging of the layer, and the factor has no entropy.", "above_the_free_molecule_eV": {"rev-vdW-DF2": 0.29, "r²SCAN+rVV10": 0.25, "optB88-vdW": 0.33, "RPBE": 0.55, "range": "0.30 eV, 85% of their mean size (0.08 eV without RPBE)", "signs": "agree"}, "°C": [200, 300, 400], "log10_Boltzmann_factor": {"rev-vdW-DF2": [-3.1, -2.6, -2.2], "r²SCAN+rVV10": [-2.7, -2.2, -1.9], "optB88-vdW": [-3.5, -2.9, -2.5], "RPBE": [-5.9, -4.9, -4.1], "range": [3.2, 2.7, 2.2], "range_without_RPBE": [0.8, 0.7, 0.6]}}, "in_rev-vdW-DF2": {"bonded": "it lies clear of the slab", "bonded_on_the_clean_face": "H to 1 Sc (×2)", "bonds_to_the_slab_Å": "none, and the nearest contact is 5.04 Å", "own_bonds_Å": {"H1–H2": 0.75}, "bader_charge_e": -0.01, "bader_charges_e": {"H1": 0.0, "H2": -0.01}, "work_function_eV": {"the_layer_alone": 4.71, "with_it": 4.71}, "wavenumbers_cm-1": "62 77 103 136 142 4276", "to_the_nearest_spectators_Å": ["H1–I(l) 3.59", "H1–I(l) 3.77", "H1–I(l) 3.84"], "structure_Å": "H1 0.00 0.00 4.86; H2 -0.38 0.38 5.38; I(l) 1.59 -2.30 2.60; I(l) -2.48 -1.13 2.25; I(l) 0.58 2.86 2.36"}, "notes": ["H2* is bound differently on the clean face (H to 1 Sc (×2)), so the two faces' values are of unlike states."], "run_times": ["a search for a fragment's layers with the learned potential PET-MAD (76 atoms): 1,589 s on 16 vCPUs (AMD EPYC).", "anneals by molecular dynamics, and relaxations with a learned potential, and not DFT (71 atoms): 142 s on one shared H100.", "relaxations with a learned potential, and not DFT, 2 runs (71 to 73 atoms): 1 s each on one shared H100.", "rev-vdW-DF2 relaxation of a slab in our DFT code, 9 runs (71 to 73 atoms): 54 to 345 s each on 16 vCPUs (AMD EPYC, Intel Xeon).", "rev-vdW-DF2 single point on a slab in our DFT code, with a search for lower electronic states, 6 runs (71 to 73 atoms): 13 to 494 s each on 16 vCPUs (AMD EPYC, Intel Xeon).", "a search for a fragment's poses with the learned potential PET-MAD (66 atoms): 168 s on 16 vCPUs (AMD EPYC).", "a search for a fragment's poses among spectators with the learned potential PET-MAD (73 atoms): 346 s on 16 vCPUs (Intel Xeon).", "r²SCAN+rVV10 single point on a slab in our DFT code, with a search for lower electronic states, 4 runs (71 to 73 atoms): 69 to 168 s each on 16 vCPUs (AMD EPYC, Intel Xeon).", "optB88-vdW single point on a slab in our DFT code, with a search for lower electronic states, 4 runs (71 to 73 atoms): 25 to 37 s each on 16 vCPUs (AMD EPYC).", "RPBE single point on a slab in our DFT code, with a search for lower electronic states, 4 runs (71 to 73 atoms): 19 to 32 s each on 16 vCPUs (AMD EPYC).", "rev-vdW-DF2 force constants of an adsorbate by finite differences in our DFT code (73 atoms): 425 s on 16 vCPUs (Intel Xeon).", "rev-vdW-DF2 relaxation with a molecule's height held in our DFT code, with the learned potential PET-MAD choosing the steps, 2 runs (73 atoms): 67 to 151 s each on 16 vCPUs (Intel Xeon)."]}